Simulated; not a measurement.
{"material": "Ir(001) on MgGa₂O₄(001) (spinel structure)", "family": "metal films on oxides and halides", "design": {"metal": "Ir(001)", "substrate": "MgGa2O4(001)"}, "interface": "Ir(001) on MgGa₂O₄(001) (spinel structure)", "metal_structure": "fcc", "model": "A clean film on a clean face, at 0 K. It is strained to a common cell with at least six of its atoms to a layer, and never to a smaller one or a multiple of that, even where the two lattices match, so it usually meets the face at many different sites. The work of adhesion is the work to part them, or twice the metal's surface energy if that is less. The contact angle follows from it by the Young–Dupré equation.", "method": "r²SCAN+rVV10 with PAW at 450 eV, in the DFT code. The learned potential PET-MAD searched for the face's reconstruction and the film's placing, and DFT relaxed the lowest that it found, with the ceramic's lower half held and the film's outer layers rigid. There is no dipole correction. Each material's crystal and surface energy, and an insulator's band edges, were calculated once beforehand, and aren't among this design's timed runs.", "check_against_measurements": {"summary": "The work of adhesion was compared with published wetting, mostly read at second hand (Harding 1970, Ogino 1973, Li 1992, Gladkikh 2015, and others). Nearly all is of liquid drops, whose works were divided by 0.78, the median ratio of the liquids' measured tensions to the calculated surface energies. On 46 pairs, changes were 0.73 J/m² off, against 0.84 for predicting none, but changes of substrate alone were no better than predicting none, and Fe, Co and Ni on silica came out about 1 J/m² too low. So the least change is supported only for a change of metal. A single contact angle, fitted to all pairs, does better, at 0.60. Pairs that reacted in the laboratory were left out, though some are allowed here, such as Ti on MgO. The angle was not scored, and the height and the barrier are unchecked. Three pairs that were found later, on Y₂O₃ and BaTiO₃, were missed by 0.4 to 0.6 J/m², and leave those figures nearly as they are. Only 16 of the listed crystals were compared, so the rest are unchecked, as are films of Sb, Bi and compounds.", "properties": {"work of adhesion": {"bar": "missed, with an error in a change of 0.73 J/m² where at most 0.45 was allowed, and 73% of signs right where 80% were needed", "least_change_taken_as_resolved": "0.8 J/m²"}}, "failed": {"a work of adhesion's change between two substrates": "an error in a change of 0.68 J/m², against a bar of 0.45 and 0.60 for predicting no change"}}, "warnings": ["This face is polar, so half of its outermost plane was moved to the slab's other side. A real one may be compensated otherwise."], "work_of_adhesion_J_per_m2": 1.32, "work_to_part_J_per_m2": 1.32, "work_to_part_before_sides_relax_J_per_m2": 1.93, "work_to_part_by_PET_MAD_J_per_m2": 0.76, "given_back_as_sides_relax_J_per_m2": {"film": 0.17, "ceramic": 0.45}, "contact_angle_degrees": 129, "metal_surface_energy_J_per_m2": 3.55, "ceramic_surface_energy_mean_of_both_faces_J_per_m2": 1.37, "first_layer_above_highest_ceramic_atom_angstrom": 2.15, "first_layer_to_nearest_ceramic_atom": {"Ir–Mg": {"least_angstrom": 2.74, "mean_angstrom": 3.42, "film_atoms": 9, "film_atoms_near_the_least": 4, "near_means_within_angstrom": 0.35}, "Ir–O": {"least_angstrom": 2.29, "mean_angstrom": 2.55, "film_atoms": 9, "film_atoms_near_the_least": 6, "near_means_within_angstrom": 0.35}, "Ir–Ga": {"least_angstrom": 2.46, "mean_angstrom": 2.95, "film_atoms": 9, "film_atoms_near_the_least": 3, "near_means_within_angstrom": 0.35}}, "in_the_top_angstrom_of_a_cell_of_the_bare_face": "8 O, 3 Mg and 4 Ga", "area_angstrom2": 69.2, "film_principal_strains": [0.0229, 0.0229], "angle_as_laid_between_film_shortest_in_plane_bond_and_face_shortest_repeat_degrees": 0.0, "k_mesh": [3, 3, 1], "electron_barrier_with_HSE06_edges_eV": 1.79, "ceramic_HSE06_gap_on_its_mesh_eV": 5.2, "barrier_range_over_the_middle_atoms_eV": 0.6, "barrier_definition": "The bulk's HSE06 conduction edge, lined up on the electrostatic potential at the slab's middle atoms, less the slab's r²SCAN+rVV10 Fermi level. The range is the span of those atoms' line-ups. That span is between single sites of a thin, relaxed slab, and isn't the mean's error. In 173 test designs the innermost atoms alone moved the mean by at most about 0.25 eV.", "bulk_HSE06_and_r2SCAN_edges_seconds_on_16_CPUs": 27, "structure_relaxed_by_PET_MAD": {"cell_angstrom": [[5.883, 5.883, 0.0], [-5.883, 5.883, 0.0], [0.0, 0.0, 25.431]], "elements": ["Mg", "O", "O", "O", "O", "Ga", "Ga", "Ga", "Ga", "O", "O", "O", "O", "Mg", "Mg", "O", "O", "O", "O", "Ga", "Ga", "Ga", "Ga", "O", "O", "O", "O", "Mg", "Mg", "O", "O", "O", "O", "Ga", "Ga", "Ga", "Ga", "O", "O", "O", "O", "Mg", "Mg", "O", "O", "O", "O", "Ga", "Ga", "Ga", "Ga", "O", "O", "O", "O", "Mg", "Ir", "Ir", "Ir", "Ir", "Ir", "Ir", "Ir", "Ir", "Ir", "Ir", "Ir", "Ir", "Ir", "Ir", "Ir", "Ir", "Ir", "Ir", "Ir", "Ir", "Ir", "Ir", "Ir", "Ir", "Ir", "Ir", "Ir", "Ir", "Ir", "Ir", "Ir", "Ir", "Ir", "Ir", "Ir", "Ir"], "positions_angstrom": [[-1.439, 1.466, 5.757], [0.004, 5.614, 5.52], [-0.006, 11.727, 5.5], [0.004, 2.979, 5.5], [-0.006, 9.092, 5.522], [-1.426, 10.294, 5.784], [-1.409, 4.402, 5.764], [1.422, 4.412, 5.784], [1.407, 10.305, 5.764], [3.06, 5.731, 5.735], [-3.066, 5.73, 5.709], [2.822, 3.096, 5.731], [-2.819, 3.093, 5.712], [1.44, 1.476, 5.753], [-0.002, 7.354, 6.497], [1.621, 4.428, 7.716], [-4.273, 4.397, 7.688], [4.261, 4.395, 7.716], [-1.611, 4.428, 7.688], [-2.91, 8.828, 7.816], [2.905, 8.835, 7.774], [-2.906, 5.873, 7.773], [2.908, 5.879, 7.814], [-1.558, 7.348, 7.798], [4.197, 7.361, 7.781], [-4.199, 7.348, 7.779], [1.556, 7.36, 7.799], [-0.0, 10.296, 8.787], [-0.0, 4.412, 8.787], [-2.868, 8.618, 9.782], [2.892, 8.732, 9.739], [-2.887, 5.978, 9.74], [2.868, 6.091, 9.782], [-4.436, 7.324, 9.712], [1.445, 7.397, 9.773], [-1.442, 7.313, 9.765], [-1.446, 1.502, 9.712], [-0.01, 2.824, 9.877], [0.023, 8.694, 10.084], [0.013, 0.119, 9.874], [-0.025, 6.013, 10.086], [2.92, 5.899, 11.78], [-2.938, 4.412, 10.944], [-1.367, 7.468, 12.039], [-1.389, 1.404, 11.645], [1.395, 1.538, 11.645], [1.373, 7.244, 12.03], [0.031, 11.843, 11.891], [-0.111, 5.843, 12.062], [-0.023, 2.867, 11.892], [0.109, 8.881, 12.059], [1.478, 4.244, 12.175], [1.339, 10.453, 12.079], [-1.462, 10.455, 12.162], [-1.331, 4.257, 12.085], [2.969, 2.917, 11.78], [0.011, 13.242, 14.269], [1.929, 11.217, 14.207], [-1.91, 15.269, 14.205], [-1.88, 11.208, 14.245], [0.018, 9.264, 14.488], [-3.918, 13.244, 14.209], [1.904, 15.278, 14.248], [3.938, 13.24, 14.211], [0.002, 17.22, 14.486], [-0.007, 15.182, 16.171], [1.973, 13.24, 16.004], [3.858, 11.304, 16.118], [-1.95, 13.241, 16.002], [0.028, 11.301, 16.172], [2.048, 9.297, 16.116], [-3.847, 11.313, 16.136], [-2.016, 9.288, 16.135], [0.013, 7.359, 16.205], [0.011, 13.243, 18.014], [1.972, 11.282, 18.014], [-1.95, 15.204, 18.014], [-1.95, 11.282, 18.014], [0.011, 9.32, 18.014], [-3.912, 13.243, 18.014], [1.972, 15.204, 18.014], [3.933, 13.243, 18.014], [0.011, 17.165, 18.014], [0.011, 15.204, 19.931], [1.972, 13.243, 19.931], [3.933, 11.282, 19.931], [-1.95, 13.243, 19.931], [0.011, 11.282, 19.931], [1.972, 9.32, 19.931], [-3.912, 11.282, 19.931], [-1.95, 9.32, 19.931], [0.011, 7.359, 19.931]]}, "structure_relaxed_by_DFT": {"cell_angstrom": [[5.883, 5.883, 0.0], [-5.883, 5.883, 0.0], [0.0, 0.0, 25.431]], "elements": ["Mg", "O", "O", "O", "O", "Ga", "Ga", "Ga", "Ga", "O", "O", "O", "O", "Mg", "Mg", "O", "O", "O", "O", "Ga", "Ga", "Ga", "Ga", "O", "O", "O", "O", "Mg", "Mg", "O", "O", "O", "O", "Ga", "Ga", "Ga", "Ga", "O", "O", "O", "O", "Mg", "Mg", "O", "O", "O", "O", "Ga", "Ga", "Ga", "Ga", "O", "O", "O", "O", "Mg", "Ir", "Ir", "Ir", "Ir", "Ir", "Ir", "Ir", "Ir", "Ir", "Ir", "Ir", "Ir", "Ir", "Ir", "Ir", "Ir", "Ir", "Ir", "Ir", "Ir", "Ir", "Ir", "Ir", "Ir", "Ir", "Ir", "Ir", "Ir", "Ir", "Ir", "Ir", "Ir", "Ir", "Ir", "Ir", "Ir"], "positions_angstrom": [[-1.439, 1.466, 5.757], [0.004, 5.614, 5.52], [-0.006, 11.727, 5.5], [0.004, 2.979, 5.5], [-0.006, 9.092, 5.522], [-1.426, 10.294, 5.784], [-1.409, 4.402, 5.764], [1.422, 4.412, 5.784], [1.407, 10.305, 5.764], [3.06, 5.731, 5.735], [-3.066, 5.73, 5.709], [2.822, 3.096, 5.731], [-2.819, 3.093, 5.712], [1.44, 1.476, 5.753], [-0.002, 7.354, 6.497], [1.621, 4.428, 7.716], [-4.273, 4.397, 7.688], [4.261, 4.395, 7.716], [-1.611, 4.428, 7.688], [-2.91, 8.828, 7.816], [2.905, 8.835, 7.774], [-2.906, 5.873, 7.773], [2.908, 5.879, 7.814], [-1.558, 7.348, 7.798], [4.197, 7.361, 7.781], [-4.199, 7.348, 7.779], [1.556, 7.36, 7.799], [0.0, 10.296, 8.787], [0.0, 4.412, 8.787], [-2.882, 8.62, 9.767], [2.897, 8.734, 9.729], [-2.898, 5.974, 9.728], [2.881, 6.087, 9.766], [-4.438, 7.322, 9.714], [1.445, 7.393, 9.783], [-1.446, 7.314, 9.784], [-1.446, 1.503, 9.714], [-0.01, 2.817, 9.849], [0.021, 8.698, 10.037], [0.01, 0.125, 9.847], [-0.022, 6.009, 10.039], [2.919, 5.901, 11.759], [-2.941, 4.412, 10.938], [-1.376, 7.459, 11.95], [-1.388, 1.404, 11.64], [1.388, 1.536, 11.64], [1.376, 7.249, 11.948], [0.022, 11.832, 11.862], [-0.103, 5.838, 12.027], [-0.022, 2.875, 11.864], [0.104, 8.87, 12.026], [1.464, 4.26, 12.118], [1.321, 10.445, 12.038], [-1.462, 10.448, 12.116], [-1.321, 4.263, 12.041], [2.964, 2.923, 11.76], [0.005, 13.241, 14.267], [1.933, 11.231, 14.198], [-1.923, 15.251, 14.196], [-1.904, 11.216, 14.228], [0.009, 9.262, 14.458], [-3.953, 13.24, 14.207], [1.914, 15.264, 14.229], [3.962, 13.238, 14.206], [0.001, 17.217, 14.458], [-0.018, 15.176, 16.105], [1.964, 13.24, 15.986], [3.853, 11.299, 16.067], [-1.954, 13.239, 15.984], [0.027, 11.303, 16.105], [2.042, 9.297, 16.066], [-3.843, 11.314, 16.081], [-2.03, 9.283, 16.08], [0.004, 7.357, 16.155], [0.005, 13.24, 17.967], [1.966, 11.279, 17.967], [-1.956, 15.201, 17.967], [-1.956, 11.279, 17.967], [0.005, 9.318, 17.967], [-3.917, 13.24, 17.967], [1.966, 15.201, 17.967], [3.927, 13.24, 17.967], [0.005, 17.162, 17.967], [0.005, 15.201, 19.884], [1.966, 13.24, 19.884], [3.927, 11.279, 19.884], [-1.956, 13.24, 19.884], [0.005, 11.279, 19.884], [1.966, 9.318, 19.884], [-3.917, 11.279, 19.884], [-1.956, 9.318, 19.884], [0.005, 7.356, 19.884]]}, "run_times": ["search of a film's placings with PET-MAD (92 atoms): 57 s on 16 vCPUs (Intel Xeon).", "r²SCAN+rVV10 relaxation of a slab, 5 runs (36 to 92 atoms): 25 to 238 s each on 16 vCPUs (AMD EPYC, Intel Xeon).", "r²SCAN+rVV10 levels of a slab (92 atoms): 45 s on 16 vCPUs (AMD EPYC)."]}